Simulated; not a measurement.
{"formula": "Sr2InIrO6", "space_group": "Fm-3m", "property": "magnetocrystalline anisotropy and orbital moments", "method": {"name": "r²SCAN with spin–orbit coupling, by second variation with a local stand-in for r²SCAN's exchange–correlation kernel in the spins' response", "program": "dft", "known_error": "On 20 ferromagnetic metals in our tests, given their measured structures and orders, it had the measured easy direction for 15 and the anisotropy constant within a factor of two for 10, but another order can reverse its sign."}, "notes": ["These values belong to the calculated collinear order, which may well not be the real one, and another order would have others.", "The finest k-mesh has 343 points, with 82 empty bands and a smearing of 0.1 eV.", "By its cubic symmetry the crystal has no anisotropy of second order.", "The remaining notes are on the crystal's structure and ground state.", "Without a U, r²SCAN can turn an insulating oxide or halide with moments into a metal.", "The magnetic orders were compared without spin–orbit coupling, which is strong on Ir, and can change which is lowest.", "r²SCAN can give a metal moments that are too large, or that the real one lacks, and can choose the wrong order."], "caution": "The crystal's structure or ground state is in some doubt; see the notes after the results.", "values": {"anisotropy_constant_MJ_per_m3": null}, "structure": {"cell": {"a": 8.089}, "sites": [["Sr", "8c", 0.25, 0.25, 0.25], ["In", "4a", 0, 0, 0], ["Ir", "4b", 0.5, 0.5, 0.5], ["O", "24e", 0.2592, 0, 0]], "relaxed_in": "r²SCAN", "starting_structure": "a calculated one from the Alexandria database"}, "ground_state": {"method": "r²SCAN", "program": "dft", "energy_above_hull_meV_per_atom": 49, "magnetic_order": "ferromagnetic"}, "notes_on_the_results": {"notes": ["None of the figures below is given as a value, since it is an oxide or a halide that comes out as a metal, which is often false and then spoils the anisotropy.", "Spin–orbit coupling is added to the collinear state by second variation. In r²SCAN the spin moments within atomic spheres are Ir 0.84, O 0.12 μB. The net spin moment gives μ₀M = 0.18 T.", "Orbital moments within atomic spheres, in second variation, with the spins along a, and positive where parallel to the atom's spin: Ir 0.259; O 0.019 μB.", "The remaining notes are on the crystal's structure and ground state.", "The Ir ions lie on a symmetry axis and, by a rough count from the net moment, may have their d level partly filled. Uniform strains that split it led to no clearly lower state, but no run started from a Jahn–Teller distortion that alternates from ion to ion. So r²SCAN could have missed a gap that needs such a distortion, or an order of the orbitals or charges.", "Spin–orbit coupling takes the ground state's density of states at the Fermi level from 0.39 to 0.26 per eV per atom.", "By the formula's charges, its Ir has four 5d electrons, and in an octahedron spin–orbit coupling usually leaves such an ion with no moment (J = 0). So the real crystal may well have no moments on Ir, and no order of them. In our tests K₂OsBr₆ and Ba₂YIrO₆ kept their moments even with the coupling, though both are really non-magnetic (Warzanowski et al., doi:10.1103/PhysRevB.108.125120, 2023; and Hammerath et al., arXiv:1707.06027, 2017)."]}, "run_times": {"this_property": ["r²SCAN single point with force-theorem magnetic anisotropy (10 atoms, 7×7×7 k-mesh, spin-polarised): 33 s on 4 vCPUs (Intel Xeon)."]}}